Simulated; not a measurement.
{"guest": "B", "face": "Rh(100)", "about": "B in place of Rh, from the face inwards. That bears on whether it gathers at the face of a growing film of Rh, or is buried in it.", "method": "Plane-wave PAW DFT in VASP 6.6.1, with its usual datasets at 450 eV. rev-vdW-DF2 made the structures, from the proposals of the learned potential PET-MAD. RPBE, BEEF-vdW and r²SCAN+rVV10 are single points on those, with all lengths scaled to each one's own lattice. The face is an ideal one, in a small cell with no other defect, and energies are electronic unless they say otherwise. The slab is Rh48, 9.4 Å thick with its lowest 16 atoms held, in a cell of 0.58 nm² by 23 Å. Its k-mesh is 3×3 for structures and 5×5 for energies, which are extrapolated from a Gaussian smearing of 0.2 eV, and have a dipole correction. The slab's runs have no spin, and each state was tested for a magnet from one start in rev-vdW-DF2. Against rev-vdW-DF2's, lengths are +1.2% in RPBE, +1.2% in BEEF-vdW, -0.3% in r²SCAN+rVV10. The guest is counted from BH3 less 3/2 H2, in the gas, and the atom that it replaces from solid Rh.", "search": "One Rh atom was replaced in each of 3 of its planes. At each site, PET-MAD relaxed 32 starts up to 1.5 Å off the site, and DFT the lowest one or two that stayed within 2.4 Å of it and left the other atoms on theirs. Any structure in which whole planes of the film had slid was set aside, even if lower, since these values are for the unfaulted film. The guest may be lower between the atoms, on top of the face, or where a neighbour has filled the site, none of which is sought here, and nor is any barrier.", "known_errors": ["Our check against measurements, mostly quoted ones, had only lone atoms in pure metals, with no halogen and only two on a lattice site. It added the interstitials' zero-point energies. For the deepest H's energy against the enthalpy of solution in the bulk, in 14 cases (H), rev-vdW-DF2 was off by a mean 0.11 eV (24% of their mean size), and by 21% in the changes between them, which met our mark. The first figure is 42% in RPBE, 52% in BEEF-vdW and 23% in r²SCAN+rVV10. For the face's state against the deepest, beside the enthalpy of segregation, in 15 cases (C, S, Si and H), rev-vdW-DF2 was off by a mean 0.29 eV (23% of their mean size), and by 56% in the changes between them, which missed our mark. The first figure is 25% in RPBE, 25% in BEEF-vdW and 30% in r²SCAN+rVV10. Those on a lattice site were off by 0.70 eV (50%) and 0.75 eV (79%), against measurements that we had marked beforehand as weak.", "In random samples, the differences between a case's states and tops moved by a mean 0.01 eV (1% of their mean size) and at most 0.10 eV, in 174 cases, with two more k-points each way in rev-vdW-DF2. Lone atoms' formation energies then moved by a mean 0.01 eV (1% of their mean size) and at most 0.14 eV, in 171 cases. The Bader charges' grid wasn't tested.", "Our DFT code, a second code with its own datasets, differed on the energies between states and tops by a mean 0.02 eV (1% of their mean size) and at most 0.14 eV, in 122 cases, and in r²SCAN+rVV10 by a mean 0.02 eV (1% of their mean size) and at most 0.15 eV, in 122 cases. It didn't repeat the formation energies.", "On lattice sites, a larger slab moved those differences in rev-vdW-DF2 by a mean 0.11 eV (13% of their mean size) and at most 0.53 eV, in 18 cases, and the formation energies by a mean 0.09 eV (5% of their mean size) and at most 0.59 eV, in 20 cases.", "Between the atoms, a larger slab moved those differences in rev-vdW-DF2 by a mean 0.08 eV (4% of their mean size) and at most 0.37 eV, in 9 cases, and the formation energies by a mean 0.05 eV (4% of their mean size) and at most 0.20 eV, in 9 cases.", "With three times the starts, on the same potential, 1 of 119 states and 1 of 15 tops were new or over 0.05 eV lower."], "sites": [{"site_under_the_outermost_atoms_Å": 0.0, "the_guest_lies": "beside or over the vacancy, rather than in it", "formation_energy_eV": {"rev-vdW-DF2": -1.14, "RPBE": -1.02, "BEEF-vdW": -0.95, "r²SCAN+rVV10": -1.25, "range": "0.30 eV, 28% of their mean size", "signs": "agree"}, "energy_over_that_at_3.7_Å_eV": {"rev-vdW-DF2": -1.35, "RPBE": -1.28, "BEEF-vdW": -1.28, "r²SCAN+rVV10": -1.49, "range": "0.21 eV, 16% of their mean size", "signs": "agree"}, "in_rev-vdW-DF2": {"move_off_the_site_Å": 1.91, "height_over_the_clean_face's_outermost_atoms_Å": 0.27, "nearest_neighbours_Å": {"Rh": [2.0, 2.0, 2.05, 2.11]}, "bader_charge_e": 0.27, "largest_move_of_a_film_atom_Å": 0.14, "it_and_its_neighbours_Å": "B 0.00 0.00 0.27; Rh -0.01 1.99 0.07; Rh -0.01 -1.99 0.07; Rh 2.04 0.00 0.07; Rh -0.01 0.00 -1.84"}}, {"site_under_the_outermost_atoms_Å": 1.8, "the_guest_lies": "beside or over the vacancy, rather than in it", "formation_energy_eV": {"rev-vdW-DF2": -0.71, "RPBE": -0.69, "BEEF-vdW": -0.56, "r²SCAN+rVV10": -0.84, "range": "0.28 eV, 40% of their mean size", "signs": "agree"}, "energy_over_that_at_3.7_Å_eV": {"rev-vdW-DF2": -0.92, "RPBE": -0.95, "BEEF-vdW": -0.88, "r²SCAN+rVV10": -1.07, "range": "0.19 eV, 20% of their mean size", "signs": "agree"}, "in_rev-vdW-DF2": {"move_off_the_site_Å": 1.61, "height_over_the_clean_face's_outermost_atoms_Å": -0.21, "nearest_neighbours_Å": {"Rh": [2.01, 2.01, 2.01, 2.01]}, "bader_charge_e": 0.37, "largest_move_of_a_film_atom_Å": 0.1, "it_and_its_neighbours_Å": "B 0.00 0.00 -0.21; Rh -2.00 0.00 0.02; Rh 2.00 0.00 0.02; Rh 0.00 -2.00 0.02; Rh 0.00 2.00 0.02"}}, {"site_under_the_outermost_atoms_Å": 3.7, "the_guest_lies": "beside or over the vacancy, rather than in it", "formation_energy_eV": {"rev-vdW-DF2": 0.21, "RPBE": 0.26, "BEEF-vdW": 0.33, "r²SCAN+rVV10": 0.23, "range": "0.12 eV, 47% of their mean size", "signs": "agree"}, "in_rev-vdW-DF2": {"move_off_the_site_Å": 1.22, "height_over_the_clean_face's_outermost_atoms_Å": -3.73, "nearest_neighbours_Å": {"Rh": [2.05, 2.06, 2.07, 2.07]}, "bader_charge_e": 0.29, "largest_move_of_a_film_atom_Å": 0.06, "it_and_its_neighbours_Å": "B 0.00 0.00 -3.73; Rh 0.00 0.64 -1.78; Rh 0.00 0.65 -5.68; Rh 1.96 0.66 -3.74; Rh -1.96 0.66 -3.74"}}], "run_times": ["rev-vdW-DF2 single points on a crystal at several volumes in VASP (1 atoms): 361 s on 16 vCPUs (AMD EPYC).", "RPBE single points on a crystal at several volumes in VASP (1 atoms): 28 s on 16 vCPUs (Intel Xeon).", "BEEF-vdW single points on a crystal at several volumes in VASP (1 atoms): 242 s on 16 vCPUs (Intel Xeon).", "r²SCAN+rVV10 single points on a crystal at several volumes in VASP (1 atoms): 82 s on 16 vCPUs (AMD EPYC).", "a search with the learned potential PET-MAD, 4 runs (48 atoms): 43 to 61 s each on 16 vCPUs (AMD EPYC).", "rev-vdW-DF2 relaxation of a slab in VASP, with the learned potential PET-MAD choosing the steps, 7 runs (48 atoms): 609 to 1,186 s each on 16 vCPUs (AMD EPYC, Intel Xeon).", "rev-vdW-DF2 single point on a slab in VASP, with Bader's charges by critic2, 6 runs (48 atoms): 661 to 1,064 s each on 16 vCPUs (AMD EPYC, Intel Xeon).", "RPBE, BEEF-vdW and r²SCAN+rVV10 single points on a slab in VASP, 4 runs (48 atoms): 3,451 to 7,374 s each on 16 vCPUs (AMD EPYC).", "rev-vdW-DF2 test for spin in VASP, 4 runs (48 atoms): 1,293 to 4,755 s each on 16 vCPUs (AMD EPYC, Intel Xeon).", "rev-vdW-DF2 relaxation of a molecule, and its single points in four functionals, in VASP, 2 runs (2 to 4 atoms): 132 to 462 s each on 16 vCPUs (AMD EPYC)."]}